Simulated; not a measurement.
{"formula": "Sr2Pt3Sn4Ge", "space_group": "P-4m2", "property": "relaxed structure and formation energy", "method": {"name": "r²SCAN", "program": "our DFT code", "known_error": "On alloys and other crystals with few anions or none in our tests, it missed measured formation enthalpies by 0.05 eV per atom and volumes by 1.5% on average. Its competing phases and elements may have used any of our builds. Put on one zero, their energies agreed within 0.13 meV per atom in nine of ten, but about one magnetic run in fifty ended in another state."}, "notes": ["A learned potential took the relaxation's first steps, and DFT finished it. No distortion of lower symmetry was looked for, except any that an order of spins or orbitals brings, so the crystal may be unstable against one.", "The values with spin–orbit coupling rest on a further run, with no atom moved. All the others leave it out. In our tests on six compounds, our DFT code and VASP differed by 0.01 eV per atom on average in the coupling's effect on the formation energy.", "The hull is built from a list of measured and predicted phases of these elements, in the same method. Most of those were relaxed by a learned potential and then loosely by DFT, which in a few left the potential's cell as it was.", "In our tests the cohesive energies of 22 transition metals missed by 0.4 eV per atom on average, and a compound carries its elements' errors in proportion.", "The states at the Fermi level are averaged over about 0.1 eV.", "A label such as Pt1 counts that element's sites, in the structure's order.", "The formation energy is relative to fcc Sr (ferromagnetic in r²SCAN, unlike the real metal; the moments lower that metal by about 8 meV per Sr atom), fcc Pt, grey Sn and diamond Ge.", "Our list of phases has no other structure of this formula, so none was compared.", "r²SCAN puts grey tin, the reference for Sn, about 0.1 eV per atom too far below white tin, the metal (against the real difference in Mehl et al., arXiv:2010.07168). So a metal's formation energy can be about 0.1 eV too high for each Sn atom, as our fit to measured intermetallics also finds, with a wide scatter. That changes its energy above the hull only where elemental Sn is a competing phase."], "structure": {"cell": {"a": 4.7, "c": 10.738}, "sites": [["Sr", "2g", 0, 0.5, 0.2456], ["Pt", "1a", 0, 0, 0], ["Pt", "2g", 0, 0.5, 0.6225], ["Sn", "1c", 0.5, 0.5, 0.5], ["Sn", "1d", 0, 0, 0.5], ["Sn", "2g", 0, 0.5, 0.8673], ["Ge", "1b", 0.5, 0.5, 0]], "relaxed_in": "r²SCAN", "before_relaxation": {"source": "a calculated one from the Alexandria database", "space_group": "P-4m2", "cell": {"a": 4.732, "c": 10.862}, "sites": [["Sr", "2g", 0, 0.5, 0.2445], ["Pt", "1a", 0, 0, 0], ["Pt", "2g", 0, 0.5, 0.6239], ["Sn", "1c", 0.5, 0.5, 0.5], ["Sn", "1d", 0, 0, 0.5], ["Sn", "2g", 0, 0.5, 0.8676], ["Ge", "1b", 0.5, 0.5, 0]]}}, "values": {"formation_energy_eV_per_atom": -0.722, "energy_above_hull_meV_per_atom": 43, "cohesive_energy_eV_per_atom": 4.48, "band_gap_eV": 0.0, "states_at_fermi_level_per_eV_per_atom": 0.37, "unenhanced_sommerfeld_coefficient_mJ_per_K2_per_mol_of_atoms": 0.88, "density_g_per_cm3": 9.16, "volume_Å3_per_atom": 23.72, "magnetic_order": "none", "formation_energy_with_spin_orbit_eV_per_atom": -0.702, "band_gap_with_spin_orbit_eV": 0.0, "states_at_fermi_level_with_spin_orbit_per_eV_per_atom": 0.38, "dimensions_of_bonding": 3, "is_polar": false, "nearest_neighbours_Å": {"Pt–Sn": 2.63, "Sn–Ge": 2.75, "Sr–Pt": 3.53}, "neighbours": {"Sr": "6 Pt (2 at 3.53 and 4 at 3.61 Å), 2 Ge at 3.53 Å and 8 Sn (4 at 3.54 and 4 at 3.60 Å) [1 more Sn at 4.06 Å]", "Pt1": "4 Sn at 2.75 Å, 4 Ge at 3.32 Å and 4 Sr at 3.53 Å", "Pt2": "5 Sn (1 at 2.63 and 4 at 2.69 Å) and 4 Sr at 3.61 Å", "Sn1 and Sn2": "4 Pt at 2.69 Å, 4 Sn at 3.32 Å and 4 Sr at 3.60 Å", "Sn3": "3 Pt (1 at 2.63 and 2 at 2.75 Å), 2 Ge at 2.75 Å and 4 Sr at 3.54 Å [1 more Sr at 4.06 Å]", "Ge": "4 Sn at 2.75 Å, 4 Pt at 3.32 Å and 4 Sr at 3.53 Å"}, "lowest_mixture_of_other_formulas": [{"formula": "SrPtSn2", "space_group": "Cmcm", "share_of_atoms": 0.615, "formation_energy_eV_per_atom": -0.806, "structure_is_by_analogy": true}, {"formula": "SrPt2Ge2", "space_group": "P2_1/c", "share_of_atoms": 0.192, "formation_energy_eV_per_atom": -0.858, "structure_is_by_analogy": true}, {"formula": "Pt2Sn3", "space_group": "P6_3/mmc", "share_of_atoms": 0.154, "formation_energy_eV_per_atom": -0.511, "structure_is_from": "the Materials Project"}, {"formula": "SrPtGe3", "space_group": "I4mm", "share_of_atoms": 0.038, "formation_energy_eV_per_atom": -0.657, "structure_is_from": "the Materials Project"}], "energy_above_that_mixture_meV_per_atom": 43}, "notes_on_the_results": {"notes": ["No lower state came from starting with parallel spins."]}, "run_times": {"relaxation_and_ground_state": ["The learned potential PET-MAD, first guess at the structure, which DFT may not use (10 atoms): 11 s on 4 vCPUs (AMD EPYC).", "Our DFT code, r²SCAN single point, 5 runs (10 atoms): from 12 s (128 k-points, light settings) to 30 s (384 k-points) on 4 vCPUs (AMD EPYC), summing to 99 s.", "Our DFT code, r²SCAN relaxation (10 atoms, 192 k-points, 5 steps): 12 s on 16 vCPUs (AMD EPYC).", "Our DFT code, r²SCAN single point with band energies (10 atoms, 196 k-points, bands at 111 k-points): 16 s on 16 vCPUs (AMD EPYC).", "Our DFT code, r²SCAN single point with density of states (10 atoms, 72 k-points, 576-point k-mesh for the density of states): 19 s on 4 vCPUs (AMD EPYC).", "Our DFT code, r²SCAN+SOC single point with density of states (10 atoms, 72 k-points, 576-point k-mesh for the density of states): 31 s on 16 vCPUs (AMD EPYC).", "Together these used 24 vCPU-minutes."]}}